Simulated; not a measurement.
{"material": "amorphous Ti₀.₈Y₀.₂O₁.₉ on monolayer WSe₂", "family": "amorphous insulators on monolayer channels", "design": {"channel": "WSe2", "host": "Ti", "guest": "Y", "share": 0.2, "nitrogen": 0}, "what": "one cell of amorphous Ti₀.₈Y₀.₂O₁.₉", "formula": "Ti32Y8O76", "method": "Quenched from the melt with the learned potential PET-MAD, which also gave the vibrations, and relaxed with its cell in r²SCAN (our DFT code). The gap with vibrations is from one snapshot, so its difference from the gap at rest is noisy. A gap is at Γ. It passes over one filled level for every 20 anions, and up to as many empty ones that are spread over fewer than ten atoms. The number of empty levels that are passed over is 0 in r²SCAN, 0 in HSE06, and in dielectric-dependent PBE0 0 at rest and 1 in the snapshot. So those four gaps may not all end on the same level. With no empty level passed over in each, and the same filled ones, the gaps would be 3.30, 4.50, 4.84 and 4.46 eV. Our DFT code is version 0.2.0, and VASP is version 6.6.1, in our patched build r10. PET-MAD gives forces in two ways, as the gradient of its energy and by a quicker direct prediction, which needn't agree with it. This cell was quenched with the gradient, and the glasses in the method's own check against measurements with the direct forces. The optical permittivity is from r²SCAN in VASP.", "check_against_measurements": {"summary": "This method failed its check, against 20 barriers for holes by photoemission on MoS₂ and WS₂ of one or more layers. A change of insulator was 1.31 eV off (root mean square), where 0.5 was allowed and predicting no change gives 1.28. The values were 1.0 eV off, and the worst, one each of TiO₂ and ZnO, 2.5 eV. Three changes of channel on silica were 0.95 eV off, against 0.57. Six conduction edges by internal photoemission were from 0.4 eV too low to 1.4 eV too high. These figures are from before hydrogen was tethered to the anions in the melt. The channel's gap, which the barrier for electrons subtracts, is unchecked, as are the density, the permittivity and the bonds.", "properties": {}}, "caveats": ["By our own rule, a cell is partly crystallised if its cations' strongest Bragg peak is over half a perfect crystal's. Glassy ones have 0.15 to 0.4 of it, and some lie between.", "The hybrid's gaps of these glasses can miss those of real films by about 2 eV either way. Silica's is 9.9 eV against a measured 8.9 (Afanas'ev and Stesmans, 2000)."], "quench_ps": 14.1, "partly_crystallised": false, "density_g_cm3": 4.054, "optical_permittivity_zz": 4.877, "gap_ev": {"r2scan": 3.297, "hse06": 4.504, "dielectric_dependent_pbe0": 4.837, "dielectric_dependent_pbe0_with_vibrations": 4.551}, "cations": {"Ti": {"anions_around": 5.438, "median_bond_angstrom": 1.936}, "Y": {"anions_around": 8.0, "median_bond_angstrom": 2.361}}, "largest_force_left_ev_angstrom": 0.026, "structure_from_learned_potential": {"lattice_angstrom": [[11.336, 0.0, 0.0], [0.0, 11.336, 0.0], [0.0, 0.0, 11.336]], "sites_fractional": [["Ti", 0.8661, 0.9426, 0.9634], ["O", 0.085, 0.5381, 0.7207], ["O", 0.4933, 0.806, 0.3213], ["O", 0.7956, 0.3034, 0.931], ["O", 0.3926, 0.2, 0.389], ["O", 0.5159, 0.1584, 0.9123], ["Ti", 0.2004, 0.642, 0.8135], ["Ti", 0.4722, 0.3599, 0.6632], ["O", 0.8784, 0.6776, 0.7975], ["Y", 0.5748, 0.891, 0.6043], ["O", 0.2533, 0.7581, 0.312], ["O", 0.0364, 0.1746, 0.8523], ["Y", 0.4126, 0.5511, 0.0436], ["Y", 0.4558, 0.9565, 0.9526], ["O", 0.3361, 0.9825, 0.3096], ["O", 0.8509, 0.6485, 0.5814], ["O", 0.2433, 0.5793, 0.1554], ["Y", 0.2095, 0.7863, 0.0992], ["O", 0.6973, 0.8247, 0.1853], ["O", 0.5685, 0.4106, 0.0288], ["Ti", 0.6616, 0.1681, 0.4526], ["Ti", 0.1044, 0.816, 0.3589], ["O", 0.5292, 0.9766, 0.7689], ["O", 0.7747, 0.2883, 0.4161], ["Ti", 0.4417, 0.0789, 0.2499], ["Ti", 0.0869, 0.1647, 0.6836], ["O", 0.1697, 0.3125, 0.7095], ["O", 0.9623, 0.1158, 0.5954], ["O", 0.1565, 0.0237, 0.7439], ["O", 0.6055, 0.3104, 0.7423], ["O", 0.7416, 0.1441, 0.7625], ["O", 0.9407, 0.4869, 0.9129], ["O", 0.9942, 0.9476, 0.3893], ["O", 0.8612, 0.4864, 0.366], ["Ti", 0.579, 0.132, 0.7517], ["Ti", 0.4054, 0.5967, 0.5445], ["O", 0.2977, 0.3744, 0.2734], ["O", 0.4061, 0.9734, 0.5267], ["O", 0.6667, 0.7281, 0.7043], ["Ti", 0.9251, 0.5268, 0.7621], ["Ti", 0.8956, 0.6301, 0.4241], ["O", 0.5894, 0.813, 0.9533], ["Y", 0.7181, 0.0141, 0.2031], ["O", 0.763, 0.4731, 0.7071], ["O", 0.197, 0.8641, 0.4939], ["O", 0.858, 0.1586, 0.2086], ["Ti", 0.7108, 0.7397, 0.89], ["Ti", 0.216, 0.5108, 0.3004], ["O", 0.4409, 0.7506, 0.5361], ["O", 0.2753, 0.5893, 0.6337], ["Ti", 0.7829, 0.2421, 0.0901], ["Ti", 0.8647, 0.7602, 0.1721], ["Ti", 0.2625, 0.3184, 0.8704], ["Y", 0.1936, 0.2686, 0.1372], ["O", 0.0842, 0.437, 0.2305], ["Ti", 0.4989, 0.2631, 0.0362], ["O", 0.0191, 0.9399, 0.9257], ["O", 0.7964, 0.8899, 0.813], ["Ti", 0.8477, 0.7994, 0.686], ["Ti", 0.3527, 0.1256, 0.5313], ["Ti", 0.6872, 0.5831, 0.6223], ["O", 0.352, 0.3875, 0.5459], ["Ti", 0.1466, 0.041, 0.9273], ["O", 0.5451, 0.4121, 0.2879], ["O", 0.3662, 0.5445, 0.3941], ["O", 0.9882, 0.8676, 0.631], ["O", 0.6188, 0.0888, 0.5823], ["O", 0.5252, 0.5272, 0.6378], ["O", 0.3494, 0.3586, 0.0146], ["O", 0.6696, 0.5551, 0.4628], ["O", 0.572, 0.3235, 0.4842], ["O", 0.5799, 0.6173, 0.1489], ["O", 0.0275, 0.7239, 0.1788], ["O", 0.1234, 0.6714, 0.9507], ["O", 0.9027, 0.9338, 0.1509], ["O", 0.3829, 0.1776, 0.1384], ["Ti", 0.1918, 0.4451, 0.6056], ["O", 0.8254, 0.7863, 0.0029], ["O", 0.402, 0.7595, 0.0818], ["Y", 0.9403, 0.3175, 0.2986], ["Y", 0.0286, 0.5502, 0.0763], ["O", 0.8386, 0.7442, 0.3347], ["O", 0.8371, 0.5982, 0.1282], ["O", 0.7899, 0.0633, 0.4123], ["O", 0.1028, 0.1, 0.0767], ["O", 0.9584, 0.3087, 0.0796], ["O", 0.0816, 0.1809, 0.2853], ["O", 0.1317, 0.9221, 0.2218], ["O", 0.5853, 0.0942, 0.3331], ["O", 0.7818, 0.0698, 0.0115], ["O", 0.6261, 0.1983, 0.1223], ["O", 0.4319, 0.1906, 0.6604], ["O", 0.1317, 0.4462, 0.4664], ["O", 0.3342, 0.6018, 0.8777], ["Ti", 0.0277, 0.0433, 0.216], ["Ti", 0.6889, 0.4208, 0.3711], ["O", 0.7572, 0.3843, 0.1841], ["O", 0.1995, 0.1364, 0.5581], ["O", 0.6908, 0.5876, 0.9372], ["O", 0.2655, 0.168, 0.9048], ["Ti", 0.4262, 0.3682, 0.3847], ["O", 0.7726, 0.8895, 0.5663], ["Ti", 0.9802, 0.3155, 0.9192], ["Ti", 0.3604, 0.8488, 0.403], ["Ti", 0.5411, 0.7856, 0.1695], ["Ti", 0.6927, 0.5217, 0.0855], ["O", 0.9279, 0.3395, 0.7446], ["O", 0.3798, 0.3914, 0.7831], ["O", 0.0524, 0.6718, 0.4129], ["O", 0.2623, 0.9355, 0.9703], ["Ti", 0.77, 0.3003, 0.7735], ["O", 0.1345, 0.3773, 0.9591], ["O", 0.2105, 0.7895, 0.744], ["Ti", 0.8945, 0.9933, 0.5071], ["Ti", 0.1472, 0.8909, 0.6479], ["O", 0.5183, 0.9704, 0.1417]]}, "structure_after_r2scan": {"lattice_angstrom": [[11.276, 0.179, -0.088], [0.179, 11.225, -0.385], [-0.088, -0.385, 11.21]], "sites_fractional": [["Ti", 0.8749, 0.9387, 0.9606], ["O", 0.0787, 0.5357, 0.7244], ["O", 0.5075, 0.8156, 0.3563], ["O", 0.8003, 0.3065, 0.9329], ["O", 0.3661, 0.1932, 0.3748], ["O", 0.5273, 0.1658, 0.9152], ["Ti", 0.2014, 0.6476, 0.8102], ["Ti", 0.4647, 0.361, 0.6686], ["O", 0.8671, 0.6781, 0.7965], ["Y", 0.5622, 0.892, 0.5812], ["O", 0.2529, 0.7417, 0.3034], ["O", 0.0352, 0.1643, 0.8609], ["Y", 0.428, 0.5525, 0.0314], ["Y", 0.4564, 0.9812, 0.9552], ["O", 0.337, 0.96, 0.2832], ["O", 0.8601, 0.6368, 0.578], ["O", 0.2487, 0.5749, 0.1352], ["Y", 0.2241, 0.7802, 0.0896], ["O", 0.7177, 0.8248, 0.2248], ["O", 0.578, 0.4118, 0.0248], ["Ti", 0.6503, 0.1819, 0.4602], ["Ti", 0.085, 0.8119, 0.333], ["O", 0.5218, 0.9808, 0.7593], ["O", 0.7596, 0.3084, 0.4121], ["Ti", 0.435, 0.0756, 0.2547], ["Ti", 0.0648, 0.1692, 0.6882], ["O", 0.1656, 0.3088, 0.7313], ["O", 0.9466, 0.0997, 0.5977], ["O", 0.1483, 0.0237, 0.7356], ["O", 0.6013, 0.3159, 0.7449], ["O", 0.7397, 0.1413, 0.7592], ["O", 0.9375, 0.4834, 0.9054], ["O", 0.0, 0.969, 0.3785], ["O", 0.8689, 0.5048, 0.3546], ["Ti", 0.5726, 0.1313, 0.7466], ["Ti", 0.3917, 0.608, 0.5601], ["O", 0.298, 0.385, 0.2708], ["O", 0.3869, 0.993, 0.5135], ["O", 0.6624, 0.7279, 0.6885], ["Ti", 0.9179, 0.5298, 0.7556], ["Ti", 0.9372, 0.6271, 0.4302], ["O", 0.5782, 0.8262, 0.9331], ["Y", 0.7269, 0.0259, 0.2103], ["O", 0.767, 0.463, 0.6927], ["O", 0.1857, 0.8662, 0.4803], ["O", 0.8797, 0.1655, 0.2204], ["Ti", 0.7007, 0.7445, 0.8797], ["Ti", 0.2205, 0.5449, 0.29], ["O", 0.4099, 0.7636, 0.549], ["O", 0.2652, 0.5726, 0.6423], ["Ti", 0.8067, 0.2396, 0.0906], ["Ti", 0.8659, 0.7689, 0.1686], ["Ti", 0.2731, 0.3108, 0.8771], ["Y", 0.2019, 0.2685, 0.1359], ["O", 0.0914, 0.4491, 0.2373], ["Ti", 0.5153, 0.2667, 0.0487], ["O", 0.0268, 0.9264, 0.919], ["O", 0.7966, 0.8908, 0.8105], ["Ti", 0.8388, 0.7971, 0.6736], ["Ti", 0.3327, 0.1498, 0.5343], ["Ti", 0.6829, 0.5747, 0.6097], ["O", 0.3247, 0.3579, 0.5477], ["Ti", 0.1522, 0.0315, 0.9238], ["O", 0.5415, 0.3884, 0.2979], ["O", 0.3609, 0.5411, 0.4108], ["O", 0.9793, 0.8551, 0.6141], ["O", 0.6088, 0.0874, 0.5773], ["O", 0.5179, 0.5269, 0.635], ["O", 0.3596, 0.3554, 0.0233], ["O", 0.6595, 0.5583, 0.4521], ["O", 0.5381, 0.3026, 0.5073], ["O", 0.6015, 0.6157, 0.1644], ["O", 0.0397, 0.7228, 0.1784], ["O", 0.1151, 0.6705, 0.945], ["O", 0.9084, 0.9344, 0.1466], ["O", 0.3959, 0.1593, 0.1269], ["Ti", 0.1725, 0.4237, 0.6173], ["O", 0.8116, 0.7937, 0.0051], ["O", 0.42, 0.7469, 0.1121], ["Y", 0.9682, 0.3278, 0.3371], ["Y", 0.0386, 0.5457, 0.0706], ["O", 0.9109, 0.7659, 0.3557], ["O", 0.8472, 0.6066, 0.1197], ["O", 0.7833, 0.0671, 0.4099], ["O", 0.1092, 0.0938, 0.0773], ["O", 0.966, 0.3102, 0.0798], ["O", 0.1035, 0.1877, 0.2885], ["O", 0.1339, 0.916, 0.2183], ["O", 0.5799, 0.1092, 0.3327], ["O", 0.8016, 0.0802, 0.0115], ["O", 0.6455, 0.2029, 0.1291], ["O", 0.4178, 0.194, 0.6794], ["O", 0.0659, 0.3963, 0.5056], ["O", 0.3376, 0.6392, 0.8888], ["Ti", 0.0358, 0.053, 0.2208], ["Ti", 0.6963, 0.4321, 0.3362], ["O", 0.7588, 0.3982, 0.1781], ["O", 0.1788, 0.1482, 0.5585], ["O", 0.675, 0.5953, 0.9295], ["O", 0.2719, 0.1563, 0.9098], ["Ti", 0.4101, 0.3639, 0.3874], ["O", 0.7627, 0.8832, 0.5561], ["Ti", 0.9834, 0.3146, 0.9165], ["Ti", 0.3425, 0.8529, 0.4012], ["Ti", 0.5495, 0.7918, 0.201], ["Ti", 0.704, 0.5273, 0.0742], ["O", 0.9311, 0.3099, 0.7371], ["O", 0.3717, 0.4069, 0.7955], ["O", 0.0977, 0.6341, 0.4036], ["O", 0.2718, 0.9264, 0.9681], ["Ti", 0.7684, 0.2954, 0.7728], ["O", 0.1405, 0.3738, 0.9662], ["O", 0.1991, 0.7881, 0.7352], ["Ti", 0.8863, 0.983, 0.4953], ["Ti", 0.1372, 0.888, 0.6376], ["O", 0.5368, 0.9595, 0.1501]]}, "run_times": ["r²SCAN and HSE06 on the channel in our DFT code, 2 runs (3 to 12 atoms): 24 to 45 s each on 16 vCPUs (AMD EPYC, Intel Xeon).", "melt and quench of the film with PET-MAD, 16 runs (128 atoms): 1,199 to 2,497 s each on 4 vCPUs (AMD EPYC, Intel Xeon).", "relaxation of the sheet on the film with PET-MAD and D3, 16 runs (164 atoms): 363 to 885 s each on 4 vCPUs (AMD EPYC, Intel Xeon).", "r²SCAN+rVV10 relaxation of the stack in our DFT code, 16 runs (164 atoms): 93 to 292 s each on 16 vCPUs (AMD EPYC, Intel Xeon).", "melt, quench and vibrations of the glass with PET-MAD, on its energy's gradient, 6 runs (116 atoms): 3,520 to 4,761 s each on 4 vCPUs (AMD EPYC).", "r²SCAN relaxation of the glass in our DFT code, 6 runs (116 atoms): 169 to 1,050 s each on 16 vCPUs (AMD EPYC, Intel Xeon).", "levels of the glass in our DFT code, once with HSE06 and twice with dielectric-dependent PBE0, 6 runs (116 atoms): 367 to 795 s each on 16 vCPUs (AMD EPYC, Intel Xeon)."]}